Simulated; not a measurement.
{"formula": "Zr3NbIn2", "space_group": "Cmmm", "property": "Bader charges", "method": {"name": "r²SCAN, with Bader's analysis of the density", "program": "our DFT code", "known_error": "In our tests on over 100 crystals, our DFT code's and VASP's mean charges of an element differed by 0.01 e in the median, and by about 0.3 e at most, in perchlorates, where our DFT code's match a calculation with all the electrons."}, "notes": ["Sites are numbered by element in the order of the structure's list, and are given only where an element's atoms differ by 0.05 e or more.", "A Bader charge is not an oxidation state: in a salt it's usually smaller, and in an alloy it also counts how the atoms share the space.", "Our own script averages the atoms' charges, and gives any maximum of the density on a bond between two like atoms of a non-metal or metalloid to those atoms.", "Electrons between the atoms, as in an electride, count as an atom's unless the density has a maximum there."], "values": {"mean_charges_e": {"Zr": 0.94, "Nb": -0.74, "In": -1.04}, "charges_of_unlike_sites_e": {"Zr1": 0.98, "Zr2": 0.92}, "mean_basin_volumes_Å3": {"Zr": 17.8, "Nb": 23.6, "In": 26.1}}, "structure": {"cell": {"a": 5.056, "b": 15.042, "c": 6.797}, "sites": [["Zr", "4k", 0, 0, 0.2428], ["Zr", "8n", 0, 0.3277, 0.2364], ["Nb", "4i", 0, 0.1633, 0], ["In", "2b", 0.5, 0, 0], ["In", "2c", 0.5, 0, 0.5], ["In", "4j", 0, 0.1636, 0.5]], "relaxed_in": "r²SCAN", "starting_structure": "a calculated one from the Alexandria database"}, "ground_state": {"method": "r²SCAN", "program": "our DFT code", "energy_above_hull_meV_per_atom": 28, "magnetic_order": "none"}, "run_times": {"this_property": ["Our DFT code, r²SCAN single point with Bader charges (12 atoms, 420 k-points): 20 s on 16 vCPUs (AMD EPYC)."]}}